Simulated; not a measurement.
{"material": "ScPt₃ on AlN(000-1)", "family": "contacts to nitride semiconductors", "design": {"semiconductor": "AlN", "face": "(000-1)", "contact": "ScPt3"}, "name": "ScPt₃ on AlN(000-1)", "semiconductor": "AlN", "semiconductor_face": "(000-1)", "contact": "ScPt3", "contact_structure": "relaxed from COD 1523300", "contact_space_group": "Pm-3m", "spin": "none, so any magnetic order is left out", "terminating_element": null, "segregated_element": null, "method": "Periodic cells of alternating semiconductor and contact, each with two interfaces and its own orientation of the contact, which takes the strain. The learned potential PET-MAD chose each cell's endings and arrangement. Our DFT code then relaxed all but the semiconductor's middle in r²SCAN (PAW, 480 eV). A barrier joins r²SCAN's Fermi level to the bulk's HSE06 band edges through the electrostatic potential in that middle, with spin–orbit coupling in the valence edge. It is the named face's, and the interface energy is the mean of that face's and the opposite one's. The interface energy is against the bulk semiconductor and the strained contact, whose strain energy is the learned potential's, at the chemical potentials given, which are in the middle of any range that is left free, and against the pure element for any added atoms. That with no reservoir has each cell at the potentials that favour it least, of those that the two crystals allow. A relaxation has settled once its forces are under 0.12 eV/Å and the next step promises under 0.03 eV, or once they are under 0.35 eV/Å and two steps have gained under 0.03 eV.", "check_against_measurements": {"summary": "This method failed its comparison with measurements on such contacts. Against published electron barriers of 13 contacts on GaN and AlN, it was 1.16 eV off (root mean square), though studies of n-type and p-type layers differ by more than that among themselves. Within one study, the difference between two contacts was 1.00 eV off, which is worse than the 0.42 eV of predicting none. AlGaN₂, BN, most compounds and interface energies are unchecked. That comparison came before the search was made to favour stoichiometric faces, and a rerun of most of its cases was still worse than predicting none. The calculated gaps of GaN and AlN are 3.15 and 5.61 eV, against a measured 3.43 (Liu et al., MRS Proceedings) and 6.02 (Physical Review B 82, 075208, 2010). So these values are this method's, and aren't known to be a real contact's.", "properties": {}}, "notes": ["on this polar face the barrier is rough, as the potential's slope in the semiconductor's middle is followed in a straight line to the face", "every interface is clean and at 0 K; the search lets the outer 3 to 4 Å of each crystal mix, which for a reactive metal can take up most or all of the contact, as that may be only 11 Å thick", "the search is short and can miss the lowest arrangement, and the barriers have no image lowering or band bending", "the k-mesh is shifted to leave out the zone's centre, so states at a band's very edge aren't sampled; a negative barrier means that the Fermi level lies in the band, and its size is rough", "VASP supplied the band edges' small steps from the k-mesh to the true extrema, and the spin–orbit shift", "in choosing the cells, any more or less N than a stoichiometric face has was priced at whichever end of the semiconductor's range of chemical potentials favours it least", "the search could add or remove outer atoms, so the element that meets the contact needn't be the one that usually ends this face"], "electron_barrier_eV": 2.47, "hole_barrier_eV": 3.14, "hse06_band_gap_eV": 5.61, "interface_energy_J_per_m2": 1.73, "interface_energy_with_no_reservoir_J_per_m2": 2.45, "values_are": "means over the cells", "cells_without_a_result": 0, "barrier_standard_error_eV": 0.6, "barrier_standard_error_is": "from these cells' scatter", "chemical_potentials_against_the_elements_eV": {"Al": -1.63, "N": -1.63, "Sc": -2.26, "Pt": -0.75}, "cells": [{"contact_face": "(111)", "contact_strains_percent": [-4.4, -4.4], "area_angstrom2": 25.1, "formula": "Al27N27Pt18Sc8", "electron_barrier_eV": 1.26, "hole_barrier_eV": 4.35, "interface_energy_J_per_m2": 1.24, "rough_electron_barrier_at_the_opposite_face_eV": 3.47, "k_mesh": [6, 6, 1], "largest_force_eV_per_angstrom": 0.015, "relaxation_settled": true, "thickest_mixed_layer_angstrom": 0.0, "contact_atoms": 26, "contact_atoms_over_3.6_angstrom_from_the_semiconductors": 20, "structure_from_the_learned_potential": {"lattice_angstrom": [[4.659, 2.69, 0.0], [-4.659, 2.69, 0.0], [-0.001, -1.797, 38.917]], "species": ["Pt", "Pt", "Pt", "Sc", "Sc", "Pt", "Pt", "Pt", "Al", "Al", "Al", "N", "N", "N", "Al", "Al", "Al", "N", "N", "N", "Al", "Al", "Al", "N", "N", "N", "Al", "Al", "Al", "N", "N", "N", "Al", "Al", "Al", "N", "N", "N", "Al", "Al", "Al", "N", "N", "N", "Al", "Al", "Al", "N", "N", "N", "Al", "Al", "Al", "N", "N", "N", "Al", "Al", "Al", "N", "N", "N", "Sc", "Sc", "Pt", "Pt", "Pt", "Sc", "Pt", "Pt", "Pt", "Sc", "Pt", "Pt", "Sc", "Pt", "Pt", "Pt", "Sc", "Pt"], "cartesian_positions_angstrom": [[0.001, 0.907, -15.177], [2.338, 2.243, -15.176], [-2.332, 2.239, -15.176], [0.004, 3.588, -15.059], [1.553, 0.898, -12.852], [3.888, 2.268, -12.677], [1.571, 3.57, -12.674], [-0.801, 2.236, -12.677], [-0.053, 5.326, -10.285], [-1.48, 2.669, -10.283], [1.536, 2.762, -10.282], [1.553, 0.895, -9.827], [-1.552, 0.896, -9.629], [0.001, 3.586, -9.586], [1.552, 0.896, -7.806], [-1.553, 0.897, -7.735], [0.0, 3.586, -7.714], [0.014, 0.012, -7.175], [-1.572, 2.695, -7.176], [1.558, 2.671, -7.176], [-1.561, 2.692, -5.268], [0.007, 0.006, -5.268], [1.555, 2.68, -5.268], [1.553, 0.896, -4.672], [-1.553, 0.896, -4.687], [-0.0, 3.586, -4.692], [1.553, 0.897, -2.781], [-1.553, 0.897, -2.781], [0.0, 3.586, -2.781], [-1.553, 2.69, -2.193], [0.0, 0.0, -2.193], [1.553, 2.69, -2.193], [-1.553, 2.69, -0.294], [0.0, 0.0, -0.294], [1.553, 2.69, -0.294], [1.553, 0.897, 0.294], [-1.553, 0.897, 0.294], [0.0, 3.586, 0.294], [1.553, 0.897, 2.193], [-1.553, 0.897, 2.193], [0.0, 3.586, 2.193], [-1.553, 2.69, 2.781], [0.0, 0.0, 2.781], [1.553, 2.69, 2.781], [-1.552, 2.691, 4.662], [0.0, -0.0, 4.662], [1.554, 2.69, 4.662], [1.551, 0.895, 5.29], [-1.553, 0.898, 5.29], [0.002, 3.585, 5.29], [1.548, 0.894, 7.158], [-1.553, 0.902, 7.157], [0.004, 3.584, 7.157], [1.564, 2.683, 7.799], [-1.553, 2.702, 7.799], [4.648, 2.684, 7.799], [-1.549, 2.75, 9.658], [1.605, 2.66, 9.658], [4.608, 2.663, 9.659], [-1.555, 0.968, 10.379], [-3.165, 3.55, 10.379], [0.063, 3.554, 10.38], [-3.103, 1.795, 11.948], [0.002, 1.795, 11.963], [-3.877, 3.118, 14.123], [-1.569, 1.803, 14.124], [0.797, 3.15, 14.124], [-1.549, 4.482, 14.25], [2.337, 3.137, 16.579], [0.002, 4.483, 16.58], [-2.326, 3.143, 16.579], [0.005, 1.794, 16.602], [-0.774, 0.45, 18.973], [-0.772, 3.137, 18.974], [-3.103, 1.792, 19.007], [1.555, 1.793, 18.974], [0.777, 3.134, 21.365], [-3.883, 3.141, 21.364], [-1.551, 4.483, 21.337], [-1.546, 1.796, 21.365]]}, "structure_relaxed_in_r2scan": {"lattice_angstrom": [[4.659, 2.69, 0.0], [-4.659, 2.69, 0.0], [0.035, -1.798, 38.924]], "species": ["Pt", "Pt", "Pt", "Sc", "Sc", "Pt", "Pt", "Pt", "Al", "Al", "Al", "N", "N", "N", "Al", "Al", "Al", "N", "N", "N", "Al", "Al", "Al", "N", "N", "N", "Al", "Al", "Al", "N", "N", "N", "Al", "Al", "Al", "N", "N", "N", "Al", "Al", "Al", "N", "N", "N", "Al", "Al", "Al", "N", "N", "N", "Al", "Al", "Al", "N", "N", "N", "Al", "Al", "Al", "N", "N", "N", "Sc", "Sc", "Pt", "Pt", "Pt", "Sc", "Pt", "Pt", "Pt", "Sc", "Pt", "Pt", "Sc", "Pt", "Pt", "Pt", "Sc", "Pt"], "cartesian_positions_angstrom": [[-0.011, 0.907, -15.204], [2.331, 2.244, -15.203], [-2.342, 2.234, -15.201], [-0.01, 3.589, -15.061], [1.553, 0.895, -12.91], [3.891, 2.265, -12.688], [1.564, 3.566, -12.69], [-0.801, 2.239, -12.692], [-0.051, 5.336, -10.297], [-1.487, 2.665, -10.296], [1.542, 2.76, -10.3], [1.554, 0.897, -9.798], [-1.552, 0.896, -9.622], [0.0, 3.586, -9.595], [1.554, 0.897, -7.826], [-1.552, 0.896, -7.75], [0.001, 3.586, -7.737], [0.015, 0.011, -7.168], [-1.568, 2.696, -7.168], [1.556, 2.673, -7.168], [-1.561, 2.693, -5.276], [0.007, 0.006, -5.276], [1.555, 2.681, -5.276], [1.553, 0.897, -4.663], [-1.552, 0.897, -4.677], [0.0, 3.586, -4.68], [1.553, 0.897, -2.781], [-1.553, 0.897, -2.781], [0.0, 3.586, -2.781], [-1.553, 2.69, -2.193], [0.0, 0.0, -2.193], [1.553, 2.69, -2.193], [-1.553, 2.69, -0.294], [0.0, 0.0, -0.294], [1.553, 2.69, -0.294], [1.553, 0.897, 0.294], [-1.553, 0.897, 0.294], [0.0, 3.586, 0.294], [1.553, 0.897, 2.193], [-1.553, 0.897, 2.193], [0.0, 3.586, 2.193], [-1.553, 2.69, 2.781], [0.0, 0.0, 2.781], [1.553, 2.69, 2.781], [-1.553, 2.691, 4.674], [-0.001, -0.0, 4.674], [1.554, 2.689, 4.674], [1.55, 0.895, 5.277], [-1.553, 0.9, 5.277], [0.002, 3.585, 5.277], [1.548, 0.894, 7.17], [-1.554, 0.903, 7.17], [0.004, 3.584, 7.17], [1.563, 2.684, 7.768], [-1.553, 2.702, 7.768], [4.648, 2.685, 7.768], [-1.55, 2.744, 9.658], [1.597, 2.66, 9.658], [4.611, 2.666, 9.657], [-1.556, 0.963, 10.314], [-3.162, 3.552, 10.315], [0.058, 3.556, 10.315], [-3.107, 1.79, 11.956], [-0.0, 1.79, 11.996], [-3.885, 3.116, 14.114], [-1.572, 1.801, 14.115], [0.791, 3.146, 14.114], [-1.555, 4.481, 14.263], [2.326, 3.139, 16.589], [-0.001, 4.481, 16.594], [-2.335, 3.138, 16.588], [-0.006, 1.793, 16.598], [-0.778, 0.446, 18.984], [-0.777, 3.138, 18.982], [-3.105, 1.792, 18.974], [1.556, 1.79, 18.983], [0.794, 3.134, 21.351], [-3.866, 3.137, 21.353], [-1.536, 4.481, 21.348], [-1.536, 1.791, 21.351]]}}, {"contact_face": "(100)", "contact_strains_percent": [-0.6, -4.4], "area_angstrom2": 75.2, "formula": "Al81N81Pt59Sc20", "electron_barrier_eV": 3.12, "hole_barrier_eV": 2.48, "interface_energy_J_per_m2": 1.9, "rough_electron_barrier_at_the_opposite_face_eV": 2.87, "k_mesh": [6, 2, 1], "largest_force_eV_per_angstrom": 0.106, "relaxation_settled": true, "thickest_mixed_layer_angstrom": 0.0, "contact_atoms": 79, "contact_atoms_over_3.6_angstrom_from_the_semiconductors": 60, "structure_from_the_learned_potential": {"lattice_angstrom": [[4.659, 2.69, 0.0], [-9.318, 10.759, 0.0], [4.116, -3.454, 39.179]], "species": ["Sc", "Sc", "Sc", "Pt", "Pt", "Pt", "Sc", "Pt", "Sc", "Pt", "Pt", "Pt", "Pt", "Pt", "Pt", "Pt", "Pt", "Pt", "Pt", "Pt", "Al", "Al", "Al", "Al", "Al", "Al", "Al", "Al", "Al", "N", "N", "N", "N", "N", "N", "N", "N", "N", "Al", "Al", "Al", "Al", "Al", "Al", "Al", "Al", "Al", "N", "N", "N", "N", "N", "N", "N", "N", "N", "Al", "Al", "Al", "Al", "Al", "Al", "Al", "Al", "Al", "N", "N", "N", "N", "N", "N", "N", "N", "N", "Al", "Al", "Al", "Al", "Al", "Al", "Al", "Al", "Al", "N", "N", "N", "N", "N", "N", "N", "N", "N", "Al", "Al", "Al", "Al", "Al", "Al", "Al", "Al", "Al", "N", "N", "N", "N", "N", "N", "N", "N", "N", "Al", "Al", "Al", "Al", "Al", "Al", "Al", "Al", "Al", "N", "N", "N", "N", "N", "N", "N", "N", "N", "Al", "Al", "Al", "Al", "Al", "Al", "Al", "Al", "Al", "N", "N", "N", "N", "N", "N", "N", "N", "N", "Al", "Al", "Al", "Al", "Al", "Al", "Al", "Al", "Al", "N", "N", "N", "N", "N", "N", "N", "N", "N", "Al", "Al", "Al", "Al", "Al", "Al", "Al", "Al", "Al", "N", "N", "N", "N", "N", "N", "N", "N", "N", "Sc", "Sc", "Sc", "Sc", "Pt", "Pt", "Pt", "Pt", "Sc", "Pt", "Pt", "Pt", "Pt", "Pt", "Pt", "Pt", "Pt", "Pt", "Pt", "Sc", "Sc", "Sc", "Sc", "Sc", "Pt", "Pt", "Pt", "Pt", "Pt", "Pt", "Pt", "Pt", "Pt", "Pt", "Pt", "Pt", "Pt", "Pt", "Pt", "Sc", "Sc", "Sc", "Sc", "Sc", "Pt", "Pt", "Pt", "Pt", "Pt", "Pt", "Pt", "Pt", "Pt", "Pt", "Pt", "Pt", "Pt", "Pt", "Pt"], "cartesian_positions_angstrom": [[-0.146, 5.375, -14.566], [-2.924, 10.198, -14.558], [-6.672, 11.313, -14.554], [-1.547, 7.782, -14.609], [1.241, 2.962, -14.608], [-4.325, 12.621, -14.591], [-1.071, 1.592, -14.529], [-5.276, 8.888, -14.586], [-3.883, 6.452, -14.521], [-2.479, 4.022, -14.576], [-2.048, 5.888, -12.549], [-0.646, 3.472, -12.544], [-3.432, 8.285, -12.548], [0.739, 1.071, -12.549], [3.086, 2.376, -12.539], [-4.804, 10.736, -12.53], [-7.149, 9.417, -12.528], [-5.789, 6.973, -12.531], [1.674, 4.801, -12.509], [0.265, 7.228, -12.505], [-1.54, 8.073, -10.374], [0.021, 5.391, -10.359], [1.559, 2.696, -10.362], [-3.104, 10.765, -10.314], [-4.665, 13.438, -10.303], [-6.21, 10.751, -10.299], [-4.675, 8.069, -10.289], [-3.12, 5.359, -10.266], [-1.576, 2.687, -10.265], [-1.542, 6.278, -9.705], [0.006, 3.593, -9.701], [-3.098, 8.974, -9.695], [-7.755, 11.657, -9.691], [3.107, 3.587, -9.674], [-4.658, 6.276, -9.672], [-4.658, 11.655, -9.668], [-6.213, 8.964, -9.66], [1.548, 6.272, -9.642], [-1.549, 6.278, -7.772], [0.002, 3.59, -7.77], [-3.102, 8.965, -7.768], [1.553, 0.9, -7.766], [3.105, 3.583, -7.759], [-4.662, 6.276, -7.758], [-4.658, 11.653, -7.752], [-6.215, 8.967, -7.747], [1.548, 6.273, -7.739], [-1.554, 8.067, -7.179], [1.551, 2.691, -7.179], [-9.315, 10.759, -7.178], [-3.104, 5.383, -7.179], [-4.656, 8.071, -7.179], [-1.549, 2.688, -7.178], [-3.106, 10.754, -7.172], [-0.006, 5.376, -7.172], [-6.215, 10.762, -7.173], [-6.213, 10.761, -5.268], [-4.657, 8.07, -5.272], [-3.105, 10.756, -5.268], [-3.104, 5.382, -5.272], [-1.553, 8.068, -5.272], [-1.55, 2.689, -5.271], [-0.003, 5.378, -5.268], [0.001, 0.0, -5.271], [1.552, 2.69, -5.271], [1.552, 0.897, -4.682], [-6.212, 8.966, -4.684], [-4.659, 11.655, -4.683], [-4.66, 6.276, -4.684], [-3.105, 8.964, -4.681], [-3.106, 3.586, -4.686], [-1.554, 6.276, -4.681], [3.106, 3.585, -4.684], [0.0, 3.586, -4.681], [1.553, 0.897, -2.781], [-6.212, 8.966, -2.781], [-4.659, 11.656, -2.781], [-4.659, 6.276, -2.781], [-3.106, 8.966, -2.781], [-3.106, 3.586, -2.781], [-1.553, 6.276, -2.781], [3.106, 3.586, -2.781], [0.0, 3.586, -2.781], [-6.212, 10.759, -2.193], [-4.659, 8.069, -2.193], [-3.106, 10.759, -2.193], [-3.106, 5.38, -2.193], [-1.553, 8.069, -2.193], [-1.553, 2.69, -2.193], [0.0, 5.38, -2.193], [0.0, 0.0, -2.193], [1.553, 2.69, -2.193], [-6.212, 10.759, -0.294], [-4.659, 8.069, -0.294], [-3.106, 10.759, -0.294], [-3.106, 5.38, -0.294], [-1.553, 8.069, -0.294], [-1.553, 2.69, -0.294], [0.0, 5.38, -0.294], [0.0, 0.0, -0.294], [1.553, 2.69, -0.294], [1.553, 0.897, 0.294], [-6.212, 8.966, 0.294], [-4.659, 11.656, 0.294], [-4.659, 6.276, 0.294], [-3.106, 8.966, 0.294], [-3.106, 3.586, 0.294], [-1.553, 6.276, 0.294], [3.106, 3.586, 0.294], [0.0, 3.586, 0.294], [1.553, 0.897, 2.193], [-6.212, 8.966, 2.193], [-4.659, 11.656, 2.193], [-4.659, 6.276, 2.193], [-3.106, 8.966, 2.193], [-3.106, 3.586, 2.193], [-1.553, 6.276, 2.193], [3.106, 3.586, 2.193], [0.0, 3.586, 2.193], [-6.212, 10.759, 2.781], [-4.659, 8.069, 2.781], [-3.106, 10.759, 2.781], [-3.106, 5.38, 2.781], [-1.553, 8.069, 2.781], [-1.553, 2.69, 2.781], [0.0, 5.38, 2.781], [0.0, 0.0, 2.781], [1.553, 2.69, 2.781], [-6.209, 10.756, 4.681], [-4.66, 8.073, 4.681], [-3.105, 10.76, 4.681], [-3.106, 5.379, 4.678], [-1.554, 8.072, 4.678], [-1.552, 2.692, 4.68], [0.003, 5.379, 4.68], [0.002, -0.003, 4.678], [1.553, 2.689, 4.679], [1.556, 0.893, 5.27], [-6.214, 8.964, 5.285], [-4.658, 11.653, 5.28], [-4.66, 6.28, 5.269], [-3.107, 8.968, 5.28], [-3.106, 3.587, 5.276], [-1.552, 6.278, 5.264], [3.108, 3.585, 5.265], [0.001, 3.585, 5.276], [3.107, 3.592, 7.155], [-1.547, 6.273, 7.155], [-7.754, 11.653, 7.162], [-4.655, 6.286, 7.161], [-3.112, 8.97, 7.179], [-4.658, 11.648, 7.18], [-0.003, 3.584, 7.18], [1.55, 6.274, 7.18], [-6.218, 8.962, 7.192], [1.565, 2.684, 7.751], [-1.549, 8.068, 7.753], [-3.104, 5.392, 7.75], [4.66, 2.693, 7.754], [-1.557, 2.682, 7.765], [-0.008, 5.379, 7.765], [-4.659, 8.071, 7.777], [-6.21, 10.757, 7.778], [-3.112, 10.755, 7.799], [-1.526, 8.084, 9.631], [-9.29, 10.771, 9.633], [1.571, 2.691, 9.64], [-3.095, 5.39, 9.64], [-1.566, 2.695, 9.676], [0.0, 5.362, 9.676], [-4.662, 8.081, 9.686], [-6.201, 10.748, 9.686], [-3.124, 10.746, 9.714], [0.015, 3.559, 10.216], [-3.12, 3.61, 10.215], [-4.648, 6.279, 10.212], [-7.754, 11.66, 10.212], [3.117, 3.573, 10.252], [-1.557, 6.289, 10.25], [-6.219, 8.96, 10.274], [-3.09, 8.942, 10.305], [-4.669, 11.678, 10.306], [-2.741, 8.102, 12.224], [-5.217, 12.397, 12.227], [0.171, 3.162, 12.267], [-3.378, 3.936, 12.269], [2.761, 4.097, 12.316], [-1.282, 5.726, 12.311], [-7.74, 11.431, 12.338], [-4.844, 6.411, 12.339], [-6.283, 8.912, 12.37], [0.726, 4.889, 14.313], [-1.604, 3.545, 14.314], [-8.141, 9.437, 14.322], [-2.1, 9.731, 14.326], [-5.808, 10.779, 14.329], [-4.431, 8.392, 14.334], [-3.023, 5.982, 14.436], [2.127, 2.442, 14.44], [-0.2, 1.091, 14.443], [-0.696, 7.331, 14.443], [0.26, 2.988, 16.422], [-5.344, 12.684, 16.437], [-2.545, 7.835, 16.438], [-3.48, 4.088, 16.419], [-6.282, 8.911, 16.424], [2.571, 4.366, 16.428], [-7.664, 11.324, 16.453], [-4.885, 6.51, 16.453], [-1.133, 5.403, 16.427], [-3.951, 10.26, 16.376], [2.114, 2.464, 18.481], [-8.137, 9.447, 18.461], [-0.68, 7.301, 18.48], [-1.612, 3.537, 18.464], [-4.413, 8.383, 18.461], [0.717, 4.883, 18.465], [-0.217, 1.117, 18.482], [-2.087, 9.726, 18.462], [-3.008, 5.956, 18.481], [-5.805, 10.794, 18.461], [0.249, 2.999, 20.512], [-5.341, 12.678, 20.519], [-2.546, 7.84, 20.515], [-3.474, 4.071, 20.518], [-6.273, 8.914, 20.51], [2.581, 4.347, 20.514], [-7.669, 11.334, 20.512], [-4.875, 6.499, 20.512], [-1.145, 5.419, 20.511], [-3.942, 10.263, 20.508], [2.11, 2.455, 22.552], [-8.136, 9.455, 22.556], [-0.68, 7.304, 22.552], [-1.613, 3.537, 22.556], [-4.411, 8.376, 22.55], [0.713, 4.879, 22.551], [-0.215, 1.112, 22.559], [-2.079, 9.722, 22.554], [-3.008, 5.956, 22.554], [-5.81, 10.795, 22.55]]}, "structure_relaxed_in_r2scan": {"lattice_angstrom": [[4.659, 2.69, 0.0], [-9.318, 10.759, 0.0], [4.073, -3.48, 39.15]], "species": ["Sc", "Sc", "Sc", "Pt", "Pt", "Pt", "Sc", "Pt", "Sc", "Pt", "Pt", "Pt", "Pt", "Pt", "Pt", "Pt", "Pt", "Pt", "Pt", "Pt", "Al", "Al", "Al", "Al", "Al", "Al", "Al", "Al", "Al", "N", "N", "N", "N", "N", "N", "N", "N", "N", "Al", "Al", "Al", "Al", "Al", "Al", "Al", "Al", "Al", "N", "N", "N", "N", "N", "N", "N", "N", "N", "Al", "Al", "Al", "Al", "Al", "Al", "Al", "Al", "Al", "N", "N", "N", "N", "N", "N", "N", "N", "N", "Al", "Al", "Al", "Al", "Al", "Al", "Al", "Al", "Al", "N", "N", "N", "N", "N", "N", "N", "N", "N", "Al", "Al", "Al", "Al", "Al", "Al", "Al", "Al", "Al", "N", "N", "N", "N", "N", "N", "N", "N", "N", "Al", "Al", "Al", "Al", "Al", "Al", "Al", "Al", "Al", "N", "N", "N", "N", "N", "N", "N", "N", "N", "Al", "Al", "Al", "Al", "Al", "Al", "Al", "Al", "Al", "N", "N", "N", "N", "N", "N", "N", "N", "N", "Al", "Al", "Al", "Al", "Al", "Al", "Al", "Al", "Al", "N", "N", "N", "N", "N", "N", "N", "N", "N", "Al", "Al", "Al", "Al", "Al", "Al", "Al", "Al", "Al", "N", "N", "N", "N", "N", "N", "N", "N", "N", "Sc", "Sc", "Sc", "Sc", "Pt", "Pt", "Pt", "Pt", "Sc", "Pt", "Pt", "Pt", "Pt", "Pt", "Pt", "Pt", "Pt", "Pt", "Pt", "Sc", "Sc", "Sc", "Sc", "Sc", "Pt", "Pt", "Pt", "Pt", "Pt", "Pt", "Pt", "Pt", "Pt", "Pt", "Pt", "Pt", "Pt", "Pt", "Pt", "Sc", "Sc", "Sc", "Sc", "Sc", "Pt", "Pt", "Pt", "Pt", "Pt", "Pt", "Pt", "Pt", "Pt", "Pt", "Pt", "Pt", "Pt", "Pt", "Pt"], "cartesian_positions_angstrom": [[-0.104, 5.402, -14.562], [-2.885, 10.234, -14.566], [-6.628, 11.333, -14.567], [-1.494, 7.817, -14.539], [1.293, 2.991, -14.542], [-4.284, 12.652, -14.521], [-1.023, 1.632, -14.539], [-5.228, 8.914, -14.508], [-3.827, 6.484, -14.528], [-2.428, 4.055, -14.479], [-1.989, 5.944, -12.488], [-0.57, 3.498, -12.485], [-3.374, 8.337, -12.508], [0.804, 1.097, -12.517], [3.134, 2.42, -12.51], [-4.761, 10.781, -12.486], [-7.096, 9.44, -12.486], [-5.727, 7.001, -12.499], [1.738, 4.834, -12.474], [0.321, 7.27, -12.468], [-1.539, 8.07, -10.365], [0.018, 5.392, -10.366], [1.556, 2.7, -10.355], [-3.111, 10.76, -10.312], [-4.674, 13.434, -10.3], [-6.218, 10.744, -10.291], [-4.685, 8.059, -10.282], [-3.13, 5.35, -10.247], [-1.59, 2.686, -10.25], [-1.549, 6.273, -9.697], [-0.001, 3.59, -9.696], [-3.106, 8.967, -9.692], [-7.763, 11.654, -9.687], [3.103, 3.586, -9.659], [-4.661, 6.272, -9.652], [-4.666, 11.652, -9.66], [-6.22, 8.957, -9.648], [1.539, 6.268, -9.619], [-1.557, 6.271, -7.774], [-0.007, 3.586, -7.773], [-3.11, 8.957, -7.773], [1.543, 0.897, -7.771], [3.097, 3.577, -7.758], [-4.671, 6.271, -7.754], [-4.667, 11.646, -7.755], [-6.225, 8.961, -7.749], [1.538, 6.267, -7.735], [-1.563, 8.06, -7.178], [1.541, 2.686, -7.179], [-9.322, 10.753, -7.178], [-3.111, 5.38, -7.174], [-4.665, 8.067, -7.176], [-1.555, 2.684, -7.175], [-3.115, 10.747, -7.172], [-0.016, 5.371, -7.168], [-6.225, 10.758, -7.174], [-6.219, 10.758, -5.27], [-4.662, 8.068, -5.271], [-3.111, 10.753, -5.269], [-3.109, 5.38, -5.27], [-1.559, 8.065, -5.272], [-1.554, 2.686, -5.27], [-0.008, 5.375, -5.267], [-0.003, -0.003, -5.272], [1.547, 2.687, -5.273], [1.548, 0.895, -4.684], [-6.216, 8.964, -4.686], [-4.663, 11.653, -4.685], [-4.664, 6.274, -4.686], [-3.109, 8.962, -4.682], [-3.11, 3.584, -4.687], [-1.557, 6.275, -4.681], [3.102, 3.583, -4.686], [-0.003, 3.583, -4.682], [1.553, 0.897, -2.781], [-6.212, 8.966, -2.781], [-4.659, 11.656, -2.781], [-4.659, 6.276, -2.781], [-3.106, 8.966, -2.781], [-3.106, 3.586, -2.781], [-1.553, 6.276, -2.781], [3.106, 3.586, -2.781], [0.0, 3.586, -2.781], [-6.212, 10.759, -2.193], [-4.659, 8.069, -2.193], [-3.106, 10.759, -2.193], [-3.106, 5.38, -2.193], [-1.553, 8.069, -2.193], [-1.553, 2.69, -2.193], [0.0, 5.38, -2.193], [0.0, 0.0, -2.193], [1.553, 2.69, -2.193], [-6.212, 10.759, -0.294], [-4.659, 8.069, -0.294], [-3.106, 10.759, -0.294], [-3.106, 5.38, -0.294], [-1.553, 8.069, -0.294], [-1.553, 2.69, -0.294], [0.0, 5.38, -0.294], [0.0, 0.0, -0.294], [1.553, 2.69, -0.294], [1.553, 0.897, 0.294], [-6.212, 8.966, 0.294], [-4.659, 11.656, 0.294], [-4.659, 6.276, 0.294], [-3.106, 8.966, 0.294], [-3.106, 3.586, 0.294], [-1.553, 6.276, 0.294], [3.106, 3.586, 0.294], [0.0, 3.586, 0.294], [1.553, 0.897, 2.193], [-6.212, 8.966, 2.193], [-4.659, 11.656, 2.193], [-4.659, 6.276, 2.193], [-3.106, 8.966, 2.193], [-3.106, 3.586, 2.193], [-1.553, 6.276, 2.193], [3.106, 3.586, 2.193], [0.0, 3.586, 2.193], [-6.212, 10.759, 2.781], [-4.659, 8.069, 2.781], [-3.106, 10.759, 2.781], [-3.106, 5.38, 2.781], [-1.553, 8.069, 2.781], [-1.553, 2.69, 2.781], [0.0, 5.38, 2.781], [0.0, 0.0, 2.781], [1.553, 2.69, 2.781], [-6.21, 10.752, 4.683], [-4.663, 8.072, 4.683], [-3.106, 10.758, 4.682], [-3.108, 5.378, 4.679], [-1.556, 8.071, 4.68], [-1.554, 2.69, 4.678], [0.001, 5.377, 4.678], [0.001, -0.005, 4.68], [1.552, 2.687, 4.679], [1.556, 0.891, 5.266], [-6.217, 8.961, 5.287], [-4.658, 11.65, 5.277], [-4.661, 6.279, 5.266], [-3.109, 8.967, 5.277], [-3.107, 3.585, 5.268], [-1.552, 6.276, 5.26], [3.108, 3.585, 5.26], [-0.001, 3.584, 5.268], [3.105, 3.589, 7.152], [-1.549, 6.27, 7.152], [-7.756, 11.647, 7.162], [-4.66, 6.284, 7.162], [-3.115, 8.968, 7.179], [-4.659, 11.642, 7.179], [-0.003, 3.58, 7.17], [1.549, 6.272, 7.17], [-6.221, 8.958, 7.197], [1.561, 2.681, 7.736], [-1.554, 8.063, 7.743], [-3.107, 5.386, 7.736], [4.656, 2.686, 7.743], [-1.558, 2.684, 7.754], [-0.005, 5.374, 7.754], [-4.66, 8.07, 7.776], [-6.209, 10.753, 7.776], [-3.116, 10.75, 7.806], [-1.537, 8.069, 9.623], [-9.306, 10.766, 9.623], [1.565, 2.681, 9.626], [-3.104, 5.387, 9.626], [-1.567, 2.699, 9.666], [0.004, 5.356, 9.666], [-4.661, 8.076, 9.688], [-6.204, 10.746, 9.688], [-3.129, 10.741, 9.734], [0.016, 3.552, 10.209], [-3.125, 3.61, 10.208], [-4.657, 6.272, 10.186], [-7.763, 11.652, 10.186], [3.105, 3.58, 10.223], [-1.556, 6.271, 10.224], [-6.218, 8.957, 10.275], [-3.089, 8.927, 10.318], [-4.68, 11.682, 10.317], [-2.716, 8.098, 12.266], [-5.203, 12.415, 12.268], [0.17, 3.164, 12.276], [-3.373, 3.934, 12.276], [2.746, 4.095, 12.272], [-1.281, 5.7, 12.272], [-7.73, 11.44, 12.288], [-4.824, 6.399, 12.288], [-6.258, 8.93, 12.375], [0.727, 4.889, 14.317], [-1.604, 3.548, 14.323], [-8.125, 9.442, 14.323], [-2.088, 9.745, 14.317], [-5.799, 10.784, 14.331], [-4.421, 8.399, 14.337], [-3.02, 5.982, 14.414], [2.127, 2.447, 14.417], [-0.196, 1.103, 14.415], [-0.687, 7.332, 14.419], [0.257, 2.998, 16.425], [-5.337, 12.689, 16.438], [-2.542, 7.845, 16.438], [-3.473, 4.087, 16.424], [-6.274, 8.919, 16.438], [2.575, 4.364, 16.411], [-7.662, 11.336, 16.443], [-4.876, 6.507, 16.442], [-1.131, 5.412, 16.412], [-3.942, 10.266, 16.378], [2.115, 2.47, 18.477], [-8.136, 9.455, 18.461], [-0.677, 7.304, 18.474], [-1.609, 3.54, 18.46], [-4.407, 8.386, 18.461], [0.721, 4.886, 18.462], [-0.216, 1.122, 18.478], [-2.081, 9.728, 18.463], [-3.004, 5.959, 18.476], [-5.803, 10.802, 18.462], [0.254, 3.003, 20.506], [-5.341, 12.685, 20.506], [-2.542, 7.843, 20.501], [-3.473, 4.077, 20.504], [-6.273, 8.922, 20.5], [2.585, 4.354, 20.522], [-7.67, 11.338, 20.514], [-4.871, 6.502, 20.512], [-1.141, 5.417, 20.515], [-3.94, 10.266, 20.514], [2.11, 2.456, 22.557], [-8.142, 9.46, 22.562], [-0.686, 7.304, 22.552], [-1.613, 3.541, 22.563], [-4.41, 8.38, 22.549], [0.714, 4.884, 22.555], [-0.214, 1.11, 22.566], [-2.078, 9.726, 22.552], [-3.013, 5.955, 22.554], [-5.816, 10.801, 22.553]]}}, {"contact_face": "(110)", "contact_strains_percent": [4.1, -4.4], "area_angstrom2": 66.8, "formula": "Al72N72Pt44Sc17", "electron_barrier_eV": 3.02, "hole_barrier_eV": 2.59, "interface_energy_J_per_m2": 2.06, "rough_electron_barrier_at_the_opposite_face_eV": 3.04, "k_mesh": [6, 2, 1], "largest_force_eV_per_angstrom": 0.028, "relaxation_settled": true, "thickest_mixed_layer_angstrom": 0.0, "contact_atoms": 61, "contact_atoms_over_3.6_angstrom_from_the_semiconductors": 43, "structure_from_the_learned_potential": {"lattice_angstrom": [[4.659, 2.69, 0.0], [-6.212, 10.759, 0.0], [0.281, -3.48, 37.684]], "species": ["Pt", "Pt", "Pt", "Pt", "Pt", "Pt", "Pt", "Sc", "Pt", "Pt", "Sc", "Sc", "Pt", "Pt", "Pt", "Pt", "Pt", "Pt", "Al", "Al", "Al", "Al", "Al", "Al", "Al", "Al", "N", "N", "N", "N", "N", "N", "N", "N", "Al", "Al", "Al", "Al", "Al", "Al", "Al", "Al", "N", "N", "N", "N", "N", "N", "N", "N", "Al", "Al", "Al", "Al", "Al", "Al", "Al", "Al", "N", "N", "N", "N", "N", "N", "N", "N", "Al", "Al", "Al", "Al", "Al", "Al", "Al", "Al", "N", "N", "N", "N", "N", "N", "N", "N", "Al", "Al", "Al", "Al", "Al", "Al", "Al", "Al", "N", "N", "N", "N", "N", "N", "N", "N", "Al", "Al", "Al", "Al", "Al", "Al", "Al", "Al", "N", "N", "N", "N", "N", "N", "N", "N", "Al", "Al", "Al", "Al", "Al", "Al", "Al", "Al", "N", "N", "N", "N", "N", "N", "N", "N", "Al", "Al", "Al", "Al", "Al", "Al", "Al", "Al", "N", "N", "N", "N", "N", "N", "N", "N", "Al", "Al", "Al", "Al", "Al", "Al", "Al", "Al", "N", "N", "N", "N", "N", "N", "N", "N", "Sc", "Sc", "Sc", "Sc", "Sc", "Pt", "Pt", "Pt", "Pt", "Pt", "Pt", "Pt", "Pt", "Pt", "Sc", "Pt", "Pt", "Sc", "Sc", "Pt", "Pt", "Pt", "Pt", "Pt", "Pt", "Sc", "Pt", "Sc", "Pt", "Sc", "Pt", "Pt", "Pt", "Pt", "Pt", "Pt", "Pt", "Sc", "Pt", "Sc", "Pt", "Sc", "Pt"], "cartesian_positions_angstrom": [[-1.475, 5.181, -15.219], [0.601, 1.583, -15.222], [0.852, 6.522, -15.206], [2.926, 2.929, -15.208], [-1.215, 10.105, -15.19], [-3.547, 8.759, -15.146], [0.722, 4.048, -13.804], [3.054, 5.395, -13.756], [-3.45, 11.266, -13.688], [-1.327, 7.599, -13.672], [-1.098, 12.585, -13.679], [0.991, 8.973, -13.671], [0.864, 6.475, -12.415], [2.888, 2.953, -12.412], [-3.529, 8.783, -12.385], [-1.462, 5.074, -12.403], [-1.25, 10.094, -12.406], [0.504, 1.645, -12.394], [-1.513, 2.697, -10.355], [-1.549, 8.119, -10.339], [-3.061, 10.735, -10.336], [4.627, 2.751, -10.323], [1.589, 8.013, -10.322], [-0.032, 10.746, -10.267], [-0.022, 5.397, -10.247], [1.555, 2.665, -10.24], [-4.618, 11.61, -9.694], [-1.573, 6.334, -9.692], [0.031, 8.933, -9.7], [-1.568, 11.703, -9.694], [0.008, 3.594, -9.681], [-3.104, 8.963, -9.662], [1.583, 6.237, -9.652], [3.089, 3.621, -9.635], [-1.561, 6.29, -7.762], [-1.561, 11.667, -7.766], [-4.652, 11.642, -7.761], [0.005, 8.955, -7.77], [-0.005, 3.585, -7.751], [1.56, 6.268, -7.74], [-3.106, 8.966, -7.743], [3.103, 3.595, -7.731], [-0.007, 10.755, -7.195], [-0.008, 5.382, -7.184], [1.548, 2.68, -7.182], [-3.103, 5.378, -7.179], [0.002, 0.002, -7.174], [-3.101, 10.758, -7.175], [-1.55, 8.075, -7.176], [-1.549, 2.693, -7.156], [-4.662, 8.067, -5.276], [-3.104, 10.759, -5.267], [1.554, 8.07, -5.269], [-1.551, 8.071, -5.267], [3.108, 5.381, -5.256], [-0.003, 5.381, -5.27], [0.002, -0.001, -5.266], [1.552, 2.686, -5.269], [-1.552, 11.655, -4.685], [1.554, 0.895, -4.683], [0.0, 8.967, -4.686], [-3.108, 8.964, -4.689], [1.55, 6.276, -4.684], [-1.554, 6.277, -4.685], [3.105, 3.584, -4.684], [0.002, 3.588, -4.683], [-1.553, 11.656, -2.781], [1.553, 0.897, -2.781], [0.0, 8.966, -2.781], [-3.106, 8.966, -2.781], [1.553, 6.276, -2.781], [-1.553, 6.276, -2.781], [3.106, 3.586, -2.781], [0.0, 3.586, -2.781], [-4.659, 8.069, -2.193], [-3.106, 10.759, -2.193], [1.553, 8.069, -2.193], [-1.553, 8.069, -2.193], [3.106, 5.38, -2.193], [0.0, 5.38, -2.193], [0.0, 0.0, -2.193], [1.553, 2.69, -2.193], [-4.659, 8.069, -0.294], [-3.106, 10.759, -0.294], [1.553, 8.069, -0.294], [-1.553, 8.069, -0.294], [3.106, 5.38, -0.294], [0.0, 5.38, -0.294], [0.0, 0.0, -0.294], [1.553, 2.69, -0.294], [-1.553, 11.656, 0.294], [1.553, 0.897, 0.294], [0.0, 8.966, 0.294], [-3.106, 8.966, 0.294], [1.553, 6.276, 0.294], [-1.553, 6.276, 0.294], [3.106, 3.586, 0.294], [0.0, 3.586, 0.294], [-1.553, 11.656, 2.193], [1.553, 0.897, 2.193], [0.0, 8.966, 2.193], [-3.106, 8.966, 2.193], [1.553, 6.276, 2.193], [-1.553, 6.276, 2.193], [3.106, 3.586, 2.193], [0.0, 3.586, 2.193], [-4.659, 8.069, 2.781], [-3.106, 10.759, 2.781], [1.553, 8.069, 2.781], [-1.553, 8.069, 2.781], [3.106, 5.38, 2.781], [0.0, 5.38, 2.781], [0.0, 0.0, 2.781], [1.553, 2.69, 2.781], [-4.652, 8.062, 4.675], [-3.098, 10.756, 4.666], [1.552, 8.068, 4.684], [-1.556, 8.057, 4.691], [3.104, 5.388, 4.675], [-0.011, 5.382, 4.691], [0.008, 0.004, 4.663], [1.555, 2.697, 4.666], [-1.548, 11.662, 5.264], [1.564, 0.902, 5.263], [-0.005, 8.963, 5.277], [-3.111, 8.974, 5.283], [1.548, 6.272, 5.277], [-1.565, 6.268, 5.31], [3.114, 3.586, 5.264], [0.005, 3.577, 5.283], [-1.527, 11.667, 7.135], [3.129, 3.603, 7.136], [-4.621, 11.677, 7.135], [-0.015, 8.935, 7.172], [-3.104, 8.971, 7.177], [1.519, 6.278, 7.173], [0.006, 3.585, 7.178], [-1.59, 6.254, 7.248], [-0.01, 10.75, 7.753], [3.093, 5.375, 7.754], [-6.168, 10.784, 7.748], [-1.578, 8.081, 7.767], [-0.002, 5.35, 7.767], [-3.08, 10.801, 7.775], [1.603, 2.689, 7.775], [1.498, 8.037, 7.82], [-6.154, 10.791, 9.598], [3.041, 5.421, 9.62], [0.006, 10.68, 9.62], [1.676, 2.762, 9.641], [-2.979, 10.827, 9.64], [-0.081, 5.351, 9.679], [-1.616, 8.011, 9.679], [1.497, 8.035, 9.796], [-1.608, 6.243, 10.145], [-3.168, 9.034, 10.213], [0.029, 3.495, 10.214], [1.489, 6.188, 10.346], [-0.106, 8.953, 10.346], [3.23, 3.612, 10.347], [-1.468, 11.749, 10.346], [-4.584, 11.698, 10.468], [0.014, 2.029, 11.712], [-4.445, 9.755, 11.712], [1.281, 5.677, 12.429], [-0.654, 9.031, 12.429], [-2.972, 12.629, 12.502], [-3.087, 7.767, 13.054], [-1.03, 4.197, 13.053], [-3.034, 10.312, 13.93], [1.202, 2.977, 13.934], [3.446, 4.321, 14.004], [-0.746, 11.58, 14.003], [-0.876, 6.664, 14.025], [1.411, 7.986, 14.048], [-2.882, 12.68, 15.359], [-5.212, 11.335, 15.357], [1.265, 5.502, 15.424], [-0.812, 9.098, 15.423], [-3.146, 7.76, 15.631], [-1.058, 4.146, 15.631], [3.477, 4.361, 16.882], [1.152, 3.02, 16.865], [1.393, 7.97, 16.939], [-0.923, 6.634, 16.925], [-0.693, 11.582, 16.879], [-3.017, 10.24, 16.862], [1.277, 5.49, 18.273], [-1.058, 4.157, 18.348], [-0.813, 9.108, 18.271], [-3.135, 7.754, 18.346], [-2.876, 12.678, 18.283], [-5.202, 11.336, 18.247], [1.137, 3.038, 19.692], [3.467, 4.384, 19.686], [-0.927, 6.629, 19.712], [1.4, 7.973, 19.742], [-3.007, 10.214, 19.689], [-0.676, 11.559, 19.683], [-1.068, 4.166, 21.166], [1.266, 5.505, 21.122], [-3.131, 7.738, 21.162], [-0.806, 9.092, 21.119], [-5.204, 11.333, 21.096], [-2.874, 12.678, 21.083]]}, "structure_relaxed_in_r2scan": {"lattice_angstrom": [[4.659, 2.69, 0.0], [-6.212, 10.759, 0.0], [0.277, -3.476, 37.61]], "species": ["Pt", "Pt", "Pt", "Pt", "Pt", "Pt", "Pt", "Sc", "Pt", "Pt", "Sc", "Sc", "Pt", "Pt", "Pt", "Pt", "Pt", "Pt", "Al", "Al", "Al", "Al", "Al", "Al", "Al", "Al", "N", "N", "N", "N", "N", "N", "N", "N", "Al", "Al", "Al", "Al", "Al", "Al", "Al", "Al", "N", "N", "N", "N", "N", "N", "N", "N", "Al", "Al", "Al", "Al", "Al", "Al", "Al", "Al", "N", "N", "N", "N", "N", "N", "N", "N", "Al", "Al", "Al", "Al", "Al", "Al", "Al", "Al", "N", "N", "N", "N", "N", "N", "N", "N", "Al", "Al", "Al", "Al", "Al", "Al", "Al", "Al", "N", "N", "N", "N", "N", "N", "N", "N", "Al", "Al", "Al", "Al", "Al", "Al", "Al", "Al", "N", "N", "N", "N", "N", "N", "N", "N", "Al", "Al", "Al", "Al", "Al", "Al", "Al", "Al", "N", "N", "N", "N", "N", "N", "N", "N", "Al", "Al", "Al", "Al", "Al", "Al", "Al", "Al", "N", "N", "N", "N", "N", "N", "N", "N", "Al", "Al", "Al", "Al", "Al", "Al", "Al", "Al", "N", "N", "N", "N", "N", "N", "N", "N", "Sc", "Sc", "Sc", "Sc", "Sc", "Pt", "Pt", "Pt", "Pt", "Pt", "Pt", "Pt", "Pt", "Pt", "Sc", "Pt", "Pt", "Sc", "Sc", "Pt", "Pt", "Pt", "Pt", "Pt", "Pt", "Sc", "Pt", "Sc", "Pt", "Sc", "Pt", "Pt", "Pt", "Pt", "Pt", "Pt", "Pt", "Sc", "Pt", "Sc", "Pt", "Sc", "Pt"], "cartesian_positions_angstrom": [[-1.446, 5.203, -15.207], [0.638, 1.596, -15.21], [0.878, 6.535, -15.184], [2.955, 2.941, -15.185], [-1.196, 10.113, -15.186], [-3.517, 8.771, -15.118], [0.767, 4.07, -13.782], [3.094, 5.416, -13.762], [-3.421, 11.284, -13.654], [-1.298, 7.601, -13.637], [-1.062, 12.589, -13.706], [1.012, 8.991, -13.704], [0.912, 6.496, -12.4], [2.938, 2.984, -12.398], [-3.512, 8.787, -12.376], [-1.423, 5.077, -12.404], [-1.206, 10.111, -12.417], [0.542, 1.666, -12.402], [-1.515, 2.704, -10.358], [-1.541, 8.121, -10.339], [-3.057, 10.74, -10.334], [4.633, 2.756, -10.318], [1.595, 8.015, -10.315], [-0.032, 10.745, -10.272], [-0.02, 5.396, -10.244], [1.555, 2.666, -10.238], [-4.614, 11.612, -9.676], [-1.569, 6.338, -9.674], [0.038, 8.935, -9.685], [-1.564, 11.708, -9.682], [0.01, 3.595, -9.665], [-3.099, 8.966, -9.662], [1.585, 6.237, -9.635], [3.09, 3.628, -9.627], [-1.562, 6.291, -7.766], [-1.561, 11.669, -7.776], [-4.651, 11.64, -7.767], [0.006, 8.954, -7.778], [-0.006, 3.584, -7.759], [1.56, 6.266, -7.744], [-3.106, 8.966, -7.754], [3.101, 3.596, -7.739], [-0.006, 10.756, -7.19], [-0.01, 5.382, -7.175], [1.549, 2.68, -7.175], [-3.103, 5.377, -7.171], [0.0, 0.004, -7.168], [-3.1, 10.756, -7.17], [-1.552, 8.076, -7.169], [-1.55, 2.692, -7.148], [-4.662, 8.068, -5.28], [-3.104, 10.759, -5.27], [1.552, 8.07, -5.271], [-1.553, 8.071, -5.27], [3.106, 5.38, -5.258], [-0.004, 5.38, -5.271], [0.001, -0.001, -5.269], [1.551, 2.686, -5.271], [-1.552, 11.655, -4.682], [1.554, 0.895, -4.68], [-0.0, 8.967, -4.682], [-3.109, 8.964, -4.684], [1.55, 6.277, -4.68], [-1.554, 6.278, -4.681], [3.104, 3.584, -4.68], [0.002, 3.588, -4.679], [-1.553, 11.656, -2.781], [1.553, 0.897, -2.781], [0.0, 8.966, -2.781], [-3.106, 8.966, -2.781], [1.553, 6.276, -2.781], [-1.553, 6.276, -2.781], [3.106, 3.586, -2.781], [0.0, 3.586, -2.781], [-4.659, 8.069, -2.193], [-3.106, 10.759, -2.193], [1.553, 8.069, -2.193], [-1.553, 8.069, -2.193], [3.106, 5.38, -2.193], [0.0, 5.38, -2.193], [0.0, 0.0, -2.193], [1.553, 2.69, -2.193], [-4.659, 8.069, -0.294], [-3.106, 10.759, -0.294], [1.553, 8.069, -0.294], [-1.553, 8.069, -0.294], [3.106, 5.38, -0.294], [0.0, 5.38, -0.294], [0.0, 0.0, -0.294], [1.553, 2.69, -0.294], [-1.553, 11.656, 0.294], [1.553, 0.897, 0.294], [0.0, 8.966, 0.294], [-3.106, 8.966, 0.294], [1.553, 6.276, 0.294], [-1.553, 6.276, 0.294], [3.106, 3.586, 0.294], [0.0, 3.586, 0.294], [-1.553, 11.656, 2.193], [1.553, 0.897, 2.193], [0.0, 8.966, 2.193], [-3.106, 8.966, 2.193], [1.553, 6.276, 2.193], [-1.553, 6.276, 2.193], [3.106, 3.586, 2.193], [0.0, 3.586, 2.193], [-4.659, 8.069, 2.781], [-3.106, 10.759, 2.781], [1.553, 8.069, 2.781], [-1.553, 8.069, 2.781], [3.106, 5.38, 2.781], [0.0, 5.38, 2.781], [0.0, 0.0, 2.781], [1.553, 2.69, 2.781], [-4.655, 8.062, 4.679], [-3.1, 10.756, 4.67], [1.551, 8.068, 4.69], [-1.56, 8.056, 4.697], [3.101, 5.386, 4.679], [-0.015, 5.381, 4.697], [0.006, 0.003, 4.667], [1.553, 2.697, 4.67], [-1.55, 11.662, 5.257], [1.562, 0.902, 5.254], [-0.007, 8.963, 5.267], [-3.114, 8.975, 5.277], [1.547, 6.271, 5.267], [-1.567, 6.268, 5.308], [3.113, 3.585, 5.257], [0.004, 3.574, 5.277], [-1.53, 11.664, 7.138], [3.125, 3.602, 7.138], [-4.623, 11.676, 7.133], [-0.02, 8.932, 7.171], [-3.107, 8.969, 7.182], [1.514, 6.275, 7.171], [0.002, 3.583, 7.182], [-1.594, 6.252, 7.264], [-0.013, 10.746, 7.74], [3.089, 5.374, 7.74], [-6.169, 10.784, 7.729], [-1.582, 8.081, 7.758], [-0.005, 5.348, 7.758], [-3.085, 10.799, 7.76], [1.598, 2.687, 7.76], [1.489, 8.032, 7.803], [-6.155, 10.791, 9.589], [3.04, 5.414, 9.618], [-0.004, 10.684, 9.618], [1.671, 2.76, 9.635], [-2.986, 10.826, 9.635], [-0.084, 5.349, 9.681], [-1.622, 8.011, 9.681], [1.489, 8.032, 9.794], [-1.614, 6.24, 10.106], [-3.173, 9.031, 10.184], [0.023, 3.495, 10.185], [1.489, 6.187, 10.33], [-0.109, 8.954, 10.33], [3.228, 3.604, 10.311], [-1.476, 11.752, 10.312], [-4.585, 11.698, 10.432], [0.015, 2.034, 11.715], [-4.441, 9.753, 11.715], [1.296, 5.699, 12.426], [-0.625, 9.028, 12.427], [-2.974, 12.625, 12.491], [-3.043, 7.754, 12.994], [-1.016, 4.242, 12.995], [-2.997, 10.296, 13.91], [1.209, 3.011, 13.911], [3.441, 4.351, 13.976], [-0.72, 11.558, 13.976], [-0.855, 6.675, 14.044], [1.418, 7.989, 14.037], [-2.857, 12.693, 15.327], [-5.185, 11.348, 15.306], [1.286, 5.513, 15.433], [-0.792, 9.11, 15.433], [-3.129, 7.779, 15.577], [-1.036, 4.154, 15.578], [3.5, 4.372, 16.841], [1.18, 3.033, 16.83], [1.408, 7.981, 16.907], [-0.91, 6.644, 16.887], [-0.672, 11.599, 16.84], [-2.992, 10.259, 16.829], [1.296, 5.501, 18.236], [-1.037, 4.164, 18.314], [-0.796, 9.125, 18.236], [-3.121, 7.773, 18.312], [-2.857, 12.692, 18.233], [-5.182, 11.35, 18.206], [1.155, 3.042, 19.654], [3.485, 4.389, 19.64], [-0.909, 6.644, 19.655], [1.416, 7.986, 19.697], [-2.996, 10.232, 19.654], [-0.666, 11.578, 19.638], [-1.049, 4.183, 21.101], [1.283, 5.519, 21.054], [-3.11, 7.753, 21.099], [-0.786, 9.105, 21.053], [-5.185, 11.348, 21.044], [-2.853, 12.695, 21.029]]}}], "notes_on_the_results": {"notes": ["the search could add or remove atoms at the chemical potentials given, as if from a reservoir, and the interface energy includes what that gained; had the two crystals been their only source, with pure elements left over, the same cells would give 2.45 J/m², or less if those elements reacted in turn"]}, "run_times": ["structure search with the learned potential PET-MAD, 3 runs (80 to 241 atoms): 411 to 815 s each on 16 vCPUs (AMD EPYC, Intel Xeon).", "r²SCAN relaxation in our DFT code, 3 runs (80 to 241 atoms): 147 to 651 s each on 16 vCPUs (AMD EPYC, Intel Xeon).", "r²SCAN single point in our DFT code (80 atoms): 134 s on 16 vCPUs (AMD EPYC).", "r²SCAN single point in our DFT code, 2 runs (205 to 241 atoms): 177 to 282 s each on 16 vCPUs (AMD EPYC)."]}